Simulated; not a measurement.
{"formula": "Cs2AuNbS4", "space_group": "Fddd", "property": "effective masses", "method": {"name": "r²SCAN+rVV10 without spin–orbit coupling or phonons, as the bare bands' conductivity masses, averaged over each edge's carriers at 300 K", "program": "The DFT code and BoltzTraP2 26.3.1", "known_error": "In our tests against HSE06 with spin–orbit coupling, r²SCAN's mean masses were 8% off for the electrons of 12 semiconductors and 13% off for the holes of nine, which were mostly too light."}, "notes": ["A carrier's mass is the harmonic mean over directions.", "The distance to the next band is the least at one k-point, among the states within 0.1 eV of the edge.", "A density-of-states mass gives the effective density of states at 300 K, and can lie under the conductivity mass where a band isn't parabolic.", "Coordinates of k are in the reciprocal axes of the conventional cell.", "The remaining notes are on the crystal's structure and ground state.", "The gap in r²SCAN+rVV10 is typically 20 to 30% too narrow, by our tests."], "structure": {"origin_choice": 2, "cell": {"a": 5.813, "b": 14.059, "c": 24.07}, "sites": [["Cs", "16g", 0.125, 0.125, 0.3011], ["Au", "8a", 0.125, 0.125, 0.125], ["Nb", "8b", 0.125, 0.125, 0.625], ["S", "32h", 0.0974, 0.2771, 0.8201]], "relaxed_in": "r²SCAN+rVV10", "starting_structure": "a calculated one from the Alexandria database"}, "values": {"electron_mass_mₑ": 2.0, "electron_masses_by_direction_mₑ": {"along b": 2.0, "along c": 2.0, "along a": 2.1}, "electron_density_of_states_mass_mₑ": 1.8, "effective_density_of_conduction_states_at_300_K_per_cm3": 5.9e+19, "conduction_bottom_at": "Γ", "distance_to_the_next_conduction_band_eV": 0.06, "hole_mass_mₑ": 1.5, "hole_masses_by_direction_mₑ": {"along a": 1.1, "along c": 1.2, "along b": 3.8}, "hole_density_of_states_mass_mₑ": 2.4, "effective_density_of_valence_states_at_300_K_per_cm3": 9.1e+19, "valence_top_at": "near k = (0.56, 0, 0)", "distance_to_the_next_valence_band_eV": 0.21}, "ground_state": {"method": "r²SCAN+rVV10", "program": "dft", "energy_above_hull_meV_per_atom": 14, "magnetic_order": "none"}, "run_times": {"this_property": ["r²SCAN+rVV10 single point with band energies, 5 runs (16 atoms, 20 k-points): from 9 s (bands at 37 k-points) to 40 s (bands at 320 k-points) on 16 vCPUs (Intel Xeon), summing to 2.1 min.", "BoltzTraP2, band interpolation and Boltzmann transport (16 atoms, 8 bands, 262 irreducible k-points): 5 s on 4 vCPUs (AMD EPYC).", "Together these used 34 vCPU-minutes."]}}